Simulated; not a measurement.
{"formula": "Ca2Bi2O2S3", "space_group": "C2/m", "property": "Seebeck coefficient against doping and temperature", "of": {"carriers": "holes"}, "method": {"name": "Boltzmann equation at a constant relaxation time, on r²SCAN's bands with spin–orbit coupling", "program": "The DFT code and BoltzTraP2 26.3.1", "known_error": "In our only tests with gaps over 1 eV in r²SCAN, on three oxides and TiCoSb, whose gaps reach 2.2 eV, it fell short of all 14 measured coefficients, typically by a third."}, "notes": ["BoltzTraP2 interpolated the bands from 429 k-points that symmetry leaves distinct, and misses further points near the edges by about 1 meV.", "Each mass is that of one parabolic band with as many holes and the same conductivity or Seebeck coefficient.", "The values without an axis are for grains of all orientations side by side. In so low a symmetry the axes are the conductivity's principal ones, which are found anew at each doping and temperature.", "While one sign of carrier conducts, the coefficient depends on how the relaxation time changes with energy, and not on its length. The second set of values has scattering in proportion to the density of states, which in doped crystals missed measurements by more, nearly always falling short, and sometimes had the wrong sign.", "Doping only moves the Fermi level in the static crystal's bands, which is crude at 10²¹ per cm³. Phonon drag and polarons are left out, and whether the crystal can be so doped or so heated isn't calculated.", "The remaining notes are on the crystal's structure and ground state.", "Without spin–orbit coupling, the gap in r²SCAN of a compound of Pb, Bi or Po can be far wider than the real one, as it is in PbTe and Bi₂Te₃.", "With spin–orbit coupling a gap in r²SCAN is usually too narrow, so it needn't be nearer the real one than the gap without."], "caution": "Some of these results are doubtful; see the notes after them.", "structure": {"cell": {"a": 12.805, "b": 3.916, "c": 9.927, "beta": 127.9}, "sites": [["Ca", "4i", 0.1068, 0, 0.361], ["Bi", "4i", 0.292, 0, 0.8559], ["O", "4i", 0.2901, 0, 0.6406], ["S", "2a", 0, 0, 0], ["S", "4i", 0.3955, 0, 0.2637]], "relaxed_in": "r²SCAN", "starting_structure": "a calculated one, made by putting other elements into a structure from the Materials Project or the Crystallography Open Database and relaxing it with the learned potential PET-OMat"}, "values": {"net_doping_per_cm3": [1e+18, 1e+19, 1e+20, 1e+21], "seebeck_coefficient_microvolt_per_K": {"300 K": [493, 297, 123, 45], "600 K": [588, 390, 203, 83], "900 K": [651, 454, 262, 112]}, "seebeck_coefficient_with_scattering_by_density_of_states_microvolt_per_K": {"300 K": [444, 250, 86, -24], "600 K": [529, 332, 144, -2], "900 K": [578, 380, 187, 26]}, "seebeck_coefficient_by_axis_microvolt_per_K": {"best conducting": {"300 K": [482, 287, 113, 50], "600 K": [572, 375, 222, 88], "900 K": [669, 472, 279, 117]}, "second": {"300 K": [511, 315, 137, 40], "600 K": [609, 411, 188, 76], "900 K": [635, 438, 247, 106]}, "third": {"300 K": [486, 290, 117, 37], "600 K": [577, 380, 193, 79], "900 K": [641, 444, 253, 110]}}, "conductivity_over_relaxation_time_1e18_per_ohm_m_s": {"300 K": [0.032, 0.32, 3.1, 25], "600 K": [0.031, 0.3, 3.0, 23], "900 K": [0.028, 0.27, 2.7, 21]}, "conductivity_over_relaxation_time_by_axis_1e18_per_ohm_m_s": {"best conducting": {"300 K": [0.046, 0.45, 4.2, 39], "600 K": [0.04, 0.4, 3.8, 36], "900 K": [0.036, 0.36, 3.6, 32]}, "second": {"300 K": [0.032, 0.33, 3.6, 26], "600 K": [0.036, 0.37, 3.7, 24], "900 K": [0.033, 0.33, 3.2, 22]}, "third": {"300 K": [0.017, 0.17, 1.6, 9.9], "600 K": [0.015, 0.15, 1.5, 9.7], "900 K": [0.013, 0.13, 1.3, 9.0]}}, "undoped_seebeck_coefficient_microvolt_per_K": {"900 K": -32}, "undoped_seebeck_coefficient_with_scattering_by_density_of_states_microvolt_per_K": {"900 K": 354}, "undoped_seebeck_coefficient_by_axis_microvolt_per_K": {"best conducting": {"900 K": -412}, "second": {"900 K": 860}, "third": {"900 K": 837}}, "undoped_conductivity_over_relaxation_time_1e18_per_ohm_m_s": {"900 K": 0.00092}, "undoped_conductivity_over_relaxation_time_by_axis_1e18_per_ohm_m_s": {"best conducting": {"900 K": 0.0019}, "second": {"900 K": 0.00059}, "third": {"900 K": 0.00024}}, "undoped_carriers_of_each_sign_per_cm3": {"900 K": 1.7e+16}, "fermi_level_below_the_valence_band_top_eV": {"300 K": [-0.08, -0.02, 0.07, 0.3], "600 K": [-0.22, -0.1, 0.04, 0.28], "900 K": [-0.39, -0.21, -0.02, 0.25]}, "conductivity_mass_in_electron_masses": {"300 K": [0.89, 0.89, 0.9, 1.1], "600 K": [0.92, 0.92, 0.94, 1.2], "900 K": [1.0, 1.0, 1.1, 1.3]}, "seebeck_mass_in_electron_masses": {"300 K": [0.99, 0.99, 1.0, 1.5], "600 K": [1.0, 1.0, 1.1, 1.4], "900 K": [1.1, 1.1, 1.2, 1.4]}, "highest_power_factor_over_relaxation_time_1e10_W_per_m_K2_s": {"300 K": 5.1, "600 K": 16, "900 K": 27}, "doping_at_that_power_factor_per_cm3": {"300 K": 1e+21, "600 K": 1e+21, "900 K": 7e+20}, "seebeck_coefficient_at_that_power_factor_microvolt_per_K": {"300 K": 45, "600 K": 83, "900 K": 132}, "with_a_coefficient_of_at_least_100_microvolt_per_K": {"highest_power_factor_over_relaxation_time_1e10_W_per_m_K2_s": {"300 K": 4.8, "600 K": 15}, "doping_at_that_power_factor_per_cm3": {"300 K": 9e+19, "600 K": 6e+20}, "seebeck_coefficient_at_that_power_factor_microvolt_per_K": {"300 K": 128, "600 K": 100}}, "gap_of_these_bands_eV": 1.52}, "ground_state": {"method": "r²SCAN", "program": "dft", "energy_above_hull_meV_per_atom": 13, "magnetic_order": "none"}, "notes_on_the_results": {"notes": ["The bands have a gap of 1.52 eV, against a gap of 2.02 eV without spin–orbit coupling.", "Within 0.3 eV of their top, the valence bands have maxima at the zone-boundary point k = (1, 0, 0) (one valley) and at a point near k = (0, 0.27, 0.5) (2 valleys, 0.29 eV lower). Here k is in the reciprocal axes of the conventional cell. Valleys with a barrier of under 15 meV between them count as one.", "The undoped values hang on the gap, and the coefficient above all on the assumption that electrons and holes have the same relaxation time. At 900 K the two sets disagree even in its sign, so the bands alone don't settle it. At 900 K they hold only for a perfect crystal, since a real one's defects can outnumber so few carriers. At 300 and 600 K the gap is too wide for the sums to give them.", "The highest power factor is sought among the dopings of 10¹⁷ to 10²¹ per cm³ that give the coefficient the carriers' own sign, and leave the Fermi level within 0.5 eV of the gap. At 300 and 600 K it is still rising at one of those limits. At 300 and 600 K its coefficient is under 100 μV/K in size, so the carriers' own conduction of heat would leave a poor thermoelectric."]}, "run_times": {"this_property": ["r²SCAN+SOC single point with band energies, 3 runs (9 atoms, 48 k-points): from 11 s (bands at 58 k-points) to 27 s (bands at 150 k-points) on 16 vCPUs (AMD EPYC), summing to 60 s.", "BoltzTraP2, band interpolation and Boltzmann transport (9 atoms, 5 bands, 429 irreducible k-points): 4 s on 4 vCPUs (AMD EPYC).", "BoltzTraP2, band interpolation and search for valleys (9 atoms, 5 bands, 429 irreducible k-points): 4 s on 4 vCPUs (AMD EPYC).", "Together these used 17 vCPU-minutes."]}}